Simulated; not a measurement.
{"formula": "Cs2S2O6", "space_group": "P6_3mc", "property": "surface energy and band edges", "of": {"face": "(1 0 -1 2)", "terminations": ["2 O, with CsSO (out of CsSO2) at 0.83 Å and O at 1.46 Å beneath it as cut", "O (out of CsSO2), with S at 1.29 Å beneath it as cut"]}, "method": {"name": "r²SCAN on a slab", "program": "dft"}, "notes": ["The cut isn't flat, but goes round some atoms.", "The cut breaks 20.6 Cs–O (3.16 to 3.80 Å) bonds per nm², for the two new faces together.", "The slab's two sides differ, so its energy and stress are their means, and any pair of numbers is in the order of the terminations.", "The slab is bare and stoichiometric. A learned potential (PET-OMat) chose its cut.", "The remaining notes are on the crystal's structure and ground state.", "The gap in r²SCAN is typically 20 to 30% too narrow, by our tests."], "caution": "Some of these results are doubtful; see the notes after them.", "structure": {"cell": {"a": 6.349, "c": 11.672}, "sites": [["Cs", "2a", 0, 0, 0], ["Cs", "2b", "1/3", "2/3", 0.2395], ["S", "2b", "1/3", "2/3", 0.7207], ["S", "2b", "1/3", "2/3", 0.9053], ["O", "6c", 0.2044, 0.7956, 0.6909], ["O", "6c", 0.4619, 0.5381, 0.9376]], "relaxed_in": "r²SCAN", "starting_structure": "a measured one from the Crystallography Open Database", "slab": {"atoms": 100, "thickness_A": 20.0, "surface_cell": {"a": 6.35, "b": 16.04, "gamma": 90.0}}}, "values": {"mean_surface_energy_J_per_m2": null, "ionisation_energy_eV": null, "electron_affinity_eV": null}, "ground_state": {"method": "r²SCAN", "program": "dft", "energy_above_hull_meV_per_atom": 18, "magnetic_order": "none"}, "notes_on_the_results": {"notes": ["Those differ slightly, which adds to the error of any difference between the runs, and can by itself fail a check.", "As cut, the slab has an electric field inside, from a polar cut or from charge that passes between its sides, and it wasn't relaxed. Another termination of this face needn't have one. Such a field tilts a slab's levels, and makes its energy depend on its thickness. So its figures are unreliable, and none is given as a value."], "on_the_method": {"known_error": "None applies, since it gives no value."}}, "run_times": {"this_property": ["The learned potential PET-OMat, first guess at the structure, which DFT may not use (20 atoms): 15 s on 4 vCPUs (AMD EPYC).", "The learned potential PET-OMat, screening and relaxations of candidate slabs, 5 runs (at most 128 atoms): from 1.8 min (1 face) to 15 min (12 faces) on 16 vCPUs (AMD EPYC), summing to 32 min.", "r²SCAN relaxation in a fixed cell, 6 runs (cell with vacuum): from 37 s (40 atoms, 6 k-points, 7 steps) to 1.8 min (120 atoms, 4 k-points, 6 steps) on 16 vCPUs (AMD EPYC), summing to 5.8 min.", "r²SCAN single point, 22 runs: from 10 s (40 atoms, 24 k-points) to 10 min (200 atoms, 20 k-points, cell with vacuum) on 16 vCPUs (AMD EPYC), summing to 44 min.", "r²SCAN single point, 8 runs: from 8 s (20 atoms, 48 k-points) to 59 s (40 atoms, 20 k-points) on 4 vCPUs, summing to 3.5 min.", "r²SCAN single point (200 atoms, 25 k-points, cell with vacuum): 8.9 min on 32 vCPUs (AMD EPYC).", "r²SCAN single point with band energies, 3 runs (cell with vacuum): from 55 s (60 atoms, 8 k-points, bands at 14 k-points) to 2.8 min (120 atoms, 4 k-points, bands at 12 k-points) on 16 vCPUs (AMD EPYC), summing to 4.8 min.", "r²SCAN single point with band energies, 2 runs (20 atoms, bands at 1 k-point): 10 s (18 k-points) and 10 s (32 k-points) on 4 vCPUs (AMD EPYC).", "HSE06 single point (20 atoms, 18 k-points): 11 s on 16 vCPUs (AMD EPYC).", "HSE06 single point, 3 runs (4 k-points, cell with vacuum): from 40 s (40 atoms) to 4.0 min (80 atoms) on 16 vCPUs (AMD EPYC), summing to 5.5 min.", "r²SCAN single point (40 atoms, 16 k-points, cell with vacuum): 1.7 min on 4 vCPUs (Intel Xeon).", "r²SCAN single point (40 atoms, 81 k-points, cell with vacuum): 53 s on 16 vCPUs (AMD EPYC).", "Together these used 30 vCPU-hours.", "These runs were for 9 cuts of its faces together."]}}